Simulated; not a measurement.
{"formula": "YNiZn2", "space_group": "Cmcm", "property": "relaxed structure and formation energy", "method": {"name": "r²SCAN", "program": "dft", "known_error": "On alloys and other crystals with few anions or none in our tests, it missed measured formation enthalpies by 0.05 eV per atom and volumes by 1.5% on average. Its competing phases and elements may have used one too. Put on one zero, their energies agreed within 0.13 meV per atom in nine of ten, but about one magnetic run in fifty ended in another state."}, "notes": ["A learned potential took the relaxation's first steps, and DFT finished it. No distortion of lower symmetry was looked for, except any that an order of spins or orbitals brings, so the crystal may be unstable against one.", "The hull is built from a list of measured and predicted phases of these elements, in the same method. Most of those were relaxed by a learned potential and then loosely by DFT, which in a few left the potential's cell as it was.", "In our tests the cohesive energies of 22 transition metals missed by 0.4 eV per atom on average, and a compound carries its elements' errors in proportion.", "The states at the Fermi level are averaged over about 0.1 eV.", "The formation energy is relative to hcp Y (ferromagnetic in r²SCAN, unlike the real metal; the moments lower that metal by about 40 meV per Y atom), ferromagnetic fcc Ni and hcp Zn.", "Our list of phases has no other structure of this formula, so none was compared."], "values": {"formation_energy_eV_per_atom": -0.422, "energy_above_hull_meV_per_atom": 4, "cohesive_energy_eV_per_atom": 3.35, "band_gap_eV": 0.0, "states_at_fermi_level_per_eV_per_atom": 0.49, "unenhanced_sommerfeld_coefficient_mJ_per_K2_per_mol_of_atoms": 1.16, "density_g_per_cm3": 6.9, "volume_Å3_per_atom": 16.74, "magnetic_order": "none", "dimensions_of_bonding": 3, "is_polar": false, "nearest_neighbours_Å": {"Ni–Zn": 2.5, "Y–Ni": 2.65}, "neighbours": {"Y": "3 Ni (1 at 2.65 and 2 at 2.84 Å) and 10 Zn (2 at 3.02, 4 at 3.07 and 4 at 3.15 Å)", "Ni": "6 Zn (2 at 2.50 and 4 at 2.52 Å) and 3 Y (1 at 2.65 and 2 at 2.84 Å)", "Zn": "3 Ni (1 at 2.50 and 2 at 2.52 Å), 4 Zn (1 at 2.80, 2 at 2.83 and 1 at 2.95 Å) and 5 Y (1 at 3.02, 2 at 3.07 and 2 at 3.15 Å)"}, "shortest_distances_of_other_pairs_Å": {"Y–Y": 3.78, "Ni–Ni": 3.97}, "lowest_mixture_of_other_formulas": [{"formula": "YNi2Zn3", "space_group": "P6/mmm", "share_of_atoms": 0.429, "formation_energy_eV_per_atom": -0.407, "structure_is_by_analogy": true}, {"formula": "YZn2", "space_group": "Imma", "share_of_atoms": 0.375, "formation_energy_eV_per_atom": -0.453, "structure_is_by_analogy": true}, {"formula": "Y3Ni6Zn2", "space_group": "Im-3m", "share_of_atoms": 0.196, "formation_energy_eV_per_atom": -0.42, "structure_is_from": "Alexandria"}], "energy_above_that_mixture_meV_per_atom": 4}, "structure": {"cell": {"a": 3.974, "b": 9.378, "c": 7.186}, "sites": [["Y", "4c", 0, 0.0629, 0.25], ["Ni", "4c", 0, 0.7798, 0.25], ["Zn", "8f", 0, 0.3487, 0.055]], "relaxed_in": "r²SCAN", "before_relaxation": {"source": "a calculated one from the Open Quantum Materials Database", "space_group": "Cmcm", "cell": {"a": 3.998, "b": 9.439, "c": 7.235}, "sites": [["Y", "4c", 0, 0.0646, 0.25], ["Ni", "4c", 0, 0.7796, 0.25], ["Zn", "8f", 0, 0.3519, 0.0548]]}}, "notes_on_the_results": {"notes": ["The relaxed crystal is itself among the listed phases, one from OQMD.", "No lower state came from starting with parallel or opposed spins."]}, "run_times": {"relaxation_and_ground_state": ["The learned potential PET-OMat, first guess at the structure, which DFT may not use (8 atoms): 14 s on 4 vCPUs (AMD EPYC).", "r²SCAN single point, 8 runs (8 atoms): from 7 s (240 k-points, light settings) to 16 s (240 k-points, spin-polarised, light settings) on 4 vCPUs (AMD EPYC), summing to 92 s.", "r²SCAN single point, 4 runs (16 atoms, spin-polarised, light settings): from 10 s to 21 s (both of those: 150 k-points) on 16 vCPUs (AMD EPYC), summing to 56 s.", "r²SCAN relaxation (8 atoms, 288 k-points, 7 steps): 12 s on 16 vCPUs (AMD EPYC).", "r²SCAN single point with band energies (8 atoms, 400 k-points, bands at 286 k-points): 12 s on 16 vCPUs (AMD EPYC).", "Together these used 28 vCPU-minutes."]}}